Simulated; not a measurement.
{"property": "capture of carriers at a defect's level", "host": "silicon", "formula": "Si", "space_group": "Fd-3m", "defect": "Pt on a site of Si next to Te on a site of Si", "symbol": "Pt_Si–Te_Si", "level": "(+1/0)", "series": ["Capture at the levels of Pt_Si–Te_Si in silicon", "Capture at the (+1/0) level of Pt_Si in silicon, alone and with a neighbouring defect", "Capture at the (+1/0) level of Te_Si in silicon, alone and with a neighbouring defect"], "method": "Every value is calculated by DFT, and not measured, in our plane-wave PAW DFT code. Each is under its method's name: the screened hybrid HSE06; DD-r²SCAN, which is r²SCAN with a share of 1/ε∞ = 0.089 of unscreened exact exchange; the middle-range hybrid HISS; or plain r²SCAN, whose gap is too narrow. The cell has 216 sites, on r²SCAN's lattice, with a shifted 2×2×2 k-mesh and smooth cutoffs centred on 330 eV (HSE06 and HISS) and 570 eV (DD-r²SCAN and r²SCAN). Each charge's start came from a search of many sites, shapes and spins in r²SCAN and HSE06, on an earlier build. HSE06 relaxed those starts. To find two states that a downhill path joins, one charge's structure is then given the other charge and relaxed. Each method relaxed both states at those spins, and followed each along the line through the minima, with closed shells kept unpolarised. Lower electronic states were searched for at both minima's structures, and not at the other points. The points take a looser SCF tolerance than the default, which moved a test's energy by under 0.2 meV. Where the carrier leaves its orbital on the defect, the difference of the two curves is extended as a straight line. Levels have Kumagai and Oba's correction (Phys. Rev. B 89, 195205), and count from that method's own band edges. Cross-sections follow Alkauskas, Yan and Van de Walle (Phys. Rev. B 90, 075202), on each method's anharmonic curves. All take HSE06's electron–phonon coupling with the bands within 26 meV of the edge, uncorrected for the cell's charge, and a point charge's Sommerfeld factor at HSE06's harmonic mean mass. That analysis is by our own code. There is no spin–orbit coupling, dispersion term, vibrational entropy or narrowing of the gap by vibrations.", "lab_check": {"result": "This kind missed most of the marks that were set before it was compared with measurements. Only its levels passed. The figures are HSE06's, mostly for Si, Ge and GaN, and no gate oxide or silicon nitride was checked.", "levels": "Passed in HSE06 and DD-r²SCAN, and missed in the other two. 55 of 57 were found, and missed by 0.13 eV on average (10% of the gap), and by up to 0.67. DD-r²SCAN's missed by 0.13, HISS's by 0.18 and r²SCAN's by 0.28. Differences within a host missed by 0.14 eV, which is 90% of their mean size, though those over 0.2 eV had the right sign in 93% of pairs. The only three in oxides (Ga₂O₃ and ZnO) were all about 0.4 eV too shallow (34 to 71% of their depth). HSE06's gaps of GaN and AlN are 8% too narrow, and the other hybrids' 5 to 16% too wide. Oxides' gaps may be further off.", "relaxation_energies": "Missed. 20 were too large by 0.17 eV on average (53% of the measured mean), as an offset and not a factor, and the other hybrids' were larger still. In GaN about 0.07 eV of that comes from how the measured ones are defined. Changes within a host were good to 28%, and those over 0.1 eV had the right sign in 96% of pairs. Ten phonon energies were 37% too low, largely as they leave out the ions beyond the cell.", "light": "Missed. All 16 energies were too low, by 0.45 eV on average (17%; DD-r²SCAN's missed by 12% and HISS's by 11%) and by up to 1.3 in ZnO, though changes over 0.2 eV within a host all had the right sign. Ten widths in GaN were within 11% on average, but their order was unreliable.", "cross_sections": "Missed badly. 30 of 44 got a value. The 16 that release under three times their relaxation energy were off by a median factor of 10, and by up to 10⁵. The other 14 were off by a median factor of about 6,000, and by up to 10¹⁰ or more, nearly all too low, as were all 7 at attractive centres.", "barriers": "Missed. The cross-sections' own had a value for only 11, which missed by 0.02 eV on average, or as much as their size. Of the 16 classical barriers on the curves, 8 were under 0.1 eV, and the rest were 0.12 to 2.3 eV. So a high barrier or a small cross-section here doesn't show that the real capture is slow."}, "known_error": "A random sample, of 69 levels of 25 defects, was repeated in HSE06 in a cell about twice as large, at one k-point. In gaps over 2 eV the levels moved by 0.3% of the gap on average, the relaxation energies by 1.5% of their mean and the barriers by 5% of theirs. In narrower gaps those were 1.3%, 7% and 27%, the last mostly in a few cases. Cross-sections typically moved under twofold, but at worst by over 10⁵ (in Ge). By the later, fuller set of those repeats, about one in nine distances between the minima, and one in seven Huang–Rhys factors, moved by 10% or more. Searching 26 crossings in all coordinates changed their barriers by about 20% of their mean, and lowered 5 by over 0.1 eV. In a small cell, VASP's HSE06 repeated 172 sums of the two relaxation energies to 0.3% of their mean in the wider gaps, and to 0.5% in the narrower. In one more it ended in another electronic state, and was 55% higher. A barrier that rests on an extended curve is rough. Searching 61 defects again, with three times the random moves, found a lower state at 7 of their 183 stable charges (4%).", "definitions": "Q is the mass-weighted distance along the straight line from the higher charge's minimum (x = 0) to the lower's (x = 1). A charge's relaxation energy is its energy at the other's structure above its own minimum. Its phonon energy is from the cell's curvature along Q about that minimum, and its Huang–Rhys factor counts the phonons in its relaxation. A barrier on the curves is the least classical energy at which the two states meet, with the carrier at its band's edge. Tunnelling or a crossing off the line can make a real activation energy far lower, and a repulsive centre's field adds to it. Marcus's is (released − λ)²/4λ, for the mean relaxation energy λ, where the two are within twofold. A capture is inverted if it releases more than the final charge's relaxation energy. Light's energies are vertical ones, between the level and that band's edge. They're given where they lie in the gap and both charges keep the carrier on the defect, and don't show that it glows. A width is at half height, for a Gaussian. It takes one vibration along the line for all those in the cell, and so is narrower than they would give wherever soft and stiff ones both take part. A cross-section is for direct capture by many phonons alone, into one final structure, and is the coefficient over √(3kT/m), with the density-of-states mass. It leaves out capture through excited or hydrogen-like states, other vibrations, Auger capture and light, so a real one can be far larger. The carrier is taken to be in its band, though many oxides trap holes by themselves. A host's atom between the sites, with an empty site beside it, has sometimes just swung aside by about 1 Å, with its bonds whole. A small v is a vacancy.", "notes_with_values_in_HSE06_unless_they_name_another_method": ["Some of these results are doubtful; see the notes after them."], "band_gap_eV": {"HSE06": 1.14, "DD-r²SCAN": 1.15, "HISS": 1.42, "r²SCAN": 0.77}, "level_above_valence_band_eV": {"HSE06": 0.62, "DD-r²SCAN": 0.62, "HISS": 0.79, "r²SCAN": 0.44}, "distance_between_the_minima_u½Å": {"HSE06": 3.02, "DD-r²SCAN": 2.84, "HISS": 2.88, "r²SCAN": 2.84}, "longest_move_of_an_atom_Å": {"HSE06": 0.15, "DD-r²SCAN": 0.14, "HISS": 0.14, "r²SCAN": 0.14}, "states": [{"charge": 1, "net_spin_μB": 1, "structure_in_HSE06": "One Pt lies on a 4-fold site of Si, with 3 Si at 2.31 to 2.33 Å and 1 Te at 2.59 Å. One Te lies on a 4-fold site of Si, with 3 Si at 2.57 Å and 1 Pt at 2.59 Å. Those two atoms are 2.59 Å apart.", "relaxation_energy_eV": {"HSE06": 0.19, "DD-r²SCAN": 0.17, "HISS": 0.2, "r²SCAN": 0.15}, "phonon_energy_meV": {"HSE06": 14, "DD-r²SCAN": 14, "HISS": 15, "r²SCAN": 14}, "Huang_Rhys_factor": {"HSE06": 13.0, "DD-r²SCAN": 12.0, "HISS": 14.0, "r²SCAN": 11.0}}, {"charge": 0, "net_spin_μB": 0, "structure_in_HSE06": "One Pt lies on a 4-fold site of Si, with 3 Si at 2.30 Å and 1 Te at 2.58 Å. One Te lies on a 4-fold site of Si, with 3 Si at 2.56 to 2.57 Å and 1 Pt at 2.58 Å. Those two atoms are 2.58 Å apart.", "relaxation_energy_eV": {"HSE06": 0.16, "DD-r²SCAN": 0.15, "HISS": 0.18, "r²SCAN": 0.13}, "phonon_energy_meV": {"HSE06": 12, "DD-r²SCAN": 13, "HISS": 14, "r²SCAN": 12}, "Huang_Rhys_factor": {"HSE06": 13.0, "DD-r²SCAN": 12.0, "HISS": 13.0, "r²SCAN": 11.0}}], "electron_capture": {"reaction": "Pt_Si–Te_Si(+1) + e⁻ → Pt_Si–Te_Si(0)", "centre": "attractive", "energy_released_eV": {"HSE06": 0.52, "DD-r²SCAN": 0.52, "HISS": 0.63, "r²SCAN": 0.33}, "barrier_rests_on_an_extended_curve_in": "HSE06 and r²SCAN", "barrier_on_the_curves_eV": {"HSE06": "0.2 to 0.3, by where the extension begins", "DD-r²SCAN": "not found, as too few points count", "HISS": "not found, as too few points count", "r²SCAN": 0.09}, "Marcus's_barrier_eV": {"HSE06": 0.17, "DD-r²SCAN": 0.2, "HISS": 0.25, "r²SCAN": 0.06}, "emitted_light_eV": {"HSE06": 0.36, "DD-r²SCAN": 0.37, "HISS": 0.45, "r²SCAN": 0.2}, "its_width_at_0_K_eV": {"HSE06": 0.1, "DD-r²SCAN": 0.1, "HISS": 0.11, "r²SCAN": 0.08}, "absorbed_light_that_frees_the_carrier_eV": {"HSE06": 0.71, "DD-r²SCAN": 0.7, "HISS": 0.83, "r²SCAN": 0.49}, "doubts_on_the_cross_section": "An attractive centre often captures much faster through its hydrogen-like states.", "direct_multiphonon_cross_section_at_300_K_cm²": {"r²SCAN": 2.5e-15}, "in_HSE06": {"coupling_eV_per_u½Å": 0.006, "coupling_taken_at": "Pt_Si–Te_Si(0)", "Sommerfeld_factor_at_300_K": 7.4}}, "hole_capture": {"reaction": "Pt_Si–Te_Si(0) + h⁺ → Pt_Si–Te_Si(+1)", "centre": "neutral", "energy_released_eV": {"HSE06": 0.62, "DD-r²SCAN": 0.62, "HISS": 0.79, "r²SCAN": 0.44}, "barrier_rests_on_an_extended_curve_in": "HSE06, DD-r²SCAN, HISS and r²SCAN", "barrier_on_the_curves_eV": {"HSE06": 0.31, "DD-r²SCAN": 0.36, "HISS": 0.48, "r²SCAN": 0.13}, "Marcus's_barrier_eV": {"HSE06": 0.28, "DD-r²SCAN": 0.32, "HISS": 0.48, "r²SCAN": 0.15}, "emitted_light_eV": {"HSE06": 0.43, "DD-r²SCAN": 0.45, "HISS": 0.59, "r²SCAN": 0.29}, "its_width_at_0_K_eV": {"HSE06": 0.12, "DD-r²SCAN": 0.11, "HISS": 0.13, "r²SCAN": 0.1}, "absorbed_light_that_frees_the_carrier_eV": {"HSE06": 0.78, "DD-r²SCAN": 0.78, "HISS": 0.97, "r²SCAN": 0.57}, "doubts_on_the_cross_section": "In HSE06 the capture releases over three times its relaxation energy, where one vibration gives far too little, and other routes usually take over.", "direct_multiphonon_cross_section_at_300_K_cm²": {"HSE06": 1.9e-18, "DD-r²SCAN": 4.1e-19, "HISS": 7.2e-21, "r²SCAN": 4e-16}, "its_range_among_the_hybrids_in_decades": 2.4, "in_HSE06": {"coupling_eV_per_u½Å": 0.012, "coupling_taken_at": "Pt_Si–Te_Si(+1)", "Sommerfeld_factor_at_300_K": 1.0, "coefficient_at_300_K_cm³_per_s": 3e-11, "cross_section_cm²": {"150 K": 4e-21, "450 K": 3.1e-17}, "its_activation_energy_near_300_K_eV": 0.2}}, "agreement_between_methods": {"the_level_lies": {"in the gap's upper half": "HSE06, DD-r²SCAN, HISS and r²SCAN"}, "the_electron's_capture_is": {"inverted": "HSE06, DD-r²SCAN, HISS and r²SCAN"}, "the_hole's_capture_is": {"inverted": "HSE06, DD-r²SCAN, HISS and r²SCAN"}, "range_of_λ_among_the_hybrids_as_percent_of_its_mean": 15}, "atoms_in_HSE06": {"orbital_that_takes_the_carrier": "By Löwdin's projections at x = 0.5 and one k-point, which can make like atoms differ, it has 22% on Si3 (mostly p), 21% on Si2 (mostly p) and 14% on Pt1 (mostly d), and 11% on the half of the atoms that is furthest from the defect.", "bonds_and_near_distances_that_change_most_Å_from_+1_to_0": ["Si7–Si3 2.346 → 2.304", "Si2–Si8 2.346 → 2.304", "Si10–Si8 2.355 → 2.327", "Si9–Si7 2.355 → 2.326", "Si3–Pt1 2.325 → 2.301", "Si2–Pt1 2.323 → 2.301"], "columns": "atom | place at x = 0, in Å from the defect's middle | move to x = 1, in Å | moments at x = 0 and 1, in μB", "nearest_atoms": ["Pt1 | -0.73 0.74 -0.77 | -0.03 0.03 -0.14 | 0.24 0.00", "Te1 | 0.73 -0.74 0.77 | -0.07 0.07 -0.08 | 0.03 0.00", "Si1 | -2.12 2.11 0.48 | 0.04 -0.04 -0.03 | 0.03 0.00", "Si2 | -2.22 -0.52 -2.04 | -0.07 -0.08 0.07 | 0.12 0.00", "Si3 | 0.53 2.21 -2.05 | 0.07 0.07 0.08 | 0.13 0.00", "Si4 | -0.86 -2.16 2.20 | 0.02 0.03 -0.03 | 0.01 0.00", "Si5 | 2.16 0.85 2.19 | -0.03 -0.02 -0.03 | 0.01 0.00", "Si6 | 2.16 -2.17 -0.81 | -0.02 0.02 0.02 | 0.00 0.00", "Si7 | 1.97 3.50 -0.72 | 0.07 0.06 0.00 | 0.05 0.00", "Si8 | -3.50 -1.97 -0.72 | -0.06 -0.07 0.00 | 0.05 0.00", "Si9 | 3.34 4.85 -2.07 | 0.04 0.04 0.00 | 0.03 0.00", "Si10 | -4.85 -3.35 -2.07 | -0.04 -0.05 0.00 | 0.03 0.00"]}, "curves_in_HSE06": {"columns": "x | Q in u½Å | the cell's energy in eV above its own minimum, of Pt_Si–Te_Si(+1) | of Pt_Si–Te_Si(0). Brackets mark a point that the curve leaves out, as one charge's electrons are changing their state there or before it, and a dash one that wasn't obtained.", "points": ["-4.01 | -12.12 | 2.552 | –", "-3.13 | -9.46 | 1.507 | –", "-1.92 | -5.81 | 0.499 | (0.924)", "-0.85 | -2.58 | 0.137 | (0.533)", "0.00 | 0.00 | 0.000 | 0.164", "0.25 | 0.76 | 0.012 | 0.093", "0.50 | 1.51 | 0.048 | 0.041", "0.75 | 2.27 | 0.106 | 0.010", "1.00 | 3.02 | 0.186 | 0.000", "1.92 | 5.80 | 0.644 | 0.145", "2.85 | 8.62 | (1.102) | 0.618", "3.75 | 11.32 | – | 1.419", "4.65 | 14.05 | – | 2.608"]}, "host_crystal": {"primitive_cell_Å": ["0.0000 2.7221 -2.7221", "-2.7221 -2.7221 0.0000", "0.0000 2.7221 2.7221"], "supercell_matrix": [[-3, -6, -3], [-3, 0, 3], [-3, 0, -3]], "nearest_image_Å": 16.3, "means_over_directions_in_HSE06": {"optical_permittivity": 11.22, "static_permittivity": 11.2}, "masses_of_one_band_and_valley_in_HSE06": {"electron": {"density_of_states": 0.32, "harmonic_mean": 0.26}, "hole": {"density_of_states": 0.57, "harmonic_mean": 0.22}}}, "notes_on_the_results": {"notes_with_values_in_HSE06_unless_they_name_another_method": ["In the search for starts Pt_Si–Te_Si(0) had another spin within 0.1 eV, so its spin is undecided.", "In HSE06 the range of the electron's barrier includes an extension from a point at which two orbitals seem to mix, which tends to be too high."]}, "run_times": ["HSE06 relaxation and search for lower electronic states in our DFT code, 3 runs (216 atoms): 40 to 85 s each on one H100.", "HSE06 in our DFT code: both charges' relaxations, the points of both curves, and the searches for lower electronic states (216 atoms): 389 s on one H100.", "HSE06 relaxation of the perfect supercell, and band edges in the primitive cell, in our DFT code (216 atoms): 14 s on one H100.", "HSE06 electron–phonon couplings with the band edges in our DFT code (216 atoms): 259 s on one H100.", "DD-r²SCAN in our DFT code: both charges' relaxations, the points of both curves, and the searches for lower electronic states (216 atoms): 1,246 s on one H100.", "DD-r²SCAN relaxation of the perfect supercell, and band edges in the primitive cell, in our DFT code (216 atoms): 26 s on one H200.", "HISS in our DFT code: both charges' relaxations, the points of both curves, and the searches for lower electronic states (216 atoms): 440 s on one H100.", "HISS relaxation of the perfect supercell, and band edges in the primitive cell, in our DFT code (216 atoms): 37 s on one H200.", "r²SCAN in our DFT code: both charges' relaxations, the points of both curves, and the searches for lower electronic states (216 atoms): 5,562 s on 32 vCPUs (Intel Xeon 6975P-C).", "r²SCAN relaxation of the perfect supercell, and band edges in the primitive cell, in our DFT code (216 atoms): 57 s on 32 vCPUs (AMD EPYC)."]}